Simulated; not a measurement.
{"series": "Permittivity and gap: rutile TiO₂ with 2 M for Ti and 2 O vacancies in 8 formula units, in the lowest arrangement found, stress-free", "what_changes": "M", "about": "These values are gathered from the members' own records, and the series may have further members that aren't given here. A pair of members is compared in the methods that have both. The methods disagree on it if two put it in opposite orders, each by more than any stated margin, and it's otherwise too close to tell if one is within that margin. Signs are counted likewise. A percentage is null where the mean size is within the margin. Agreement between methods doesn't show that they're right.", "quantities": [{"quantity": "1000 over the mean static permittivity", "methods_and_checks": ["DFT in VASP at 0 K, in small ordered cells, from structures that the learned potential PET-MAD proposed. Each functional has its own relaxations. A ferroelectric cell's permittivity is that of one frozen domain. So a dopant or strain that makes it more polar can lower it here, and yet raise it at room temperature, by bringing the Curie point nearer. No such permittivity has a check against measurements. Of the checks against measurements that bear on such cells, r²SCAN+rVV10 passed 1 and missed 3, as the members' records say. It missed the check of changes with doping and alloying. A doped cell is one arrangement in one shape of cell, either of which can decide the sign of a change. Undoped rutile TiO₂ is much too soft here. Its permittivity in r²SCAN+rVV10 is about 270 along a and 440 along c, against a measured 90 and 167 at room temperature, and 115 and 251 at 4 K (Samara and Peercy). So it probably turns polar too readily with strain or dopants. In PBEsol even the stress-free crystal distorts, by its vibration at (½, ½, ¼), which the real one doesn't."], "members": [{"member": "Ba", "note": "As the cell repeats, its added Ba atoms form endless sheets of sites under 4.7 Å apart. By formal charges, its ions' shifts give a polarisation in µC/cm² of 10.6 in r²SCAN+rVV10 and 17.2 in PBEsol. The rutile cell is at the edge of what counts as that phase, since in r²SCAN+rVV10 its bonds or its shape have changed by more than the search itself allowed. The rutile cell ends in another form in r²SCAN+rVV10 than in PBEsol, so their values are for different structures, in which some distances differ by about 0.9 Å or more, even at one volume. Its own record lists a doubt.", "PBEsol": 55.7}, {"member": "Ca", "note": "As the cell repeats, its added Ca atoms form endless sheets of sites under 4.7 Å apart. By formal charges, its ions' shifts give a polarisation in µC/cm² of 7.9 in r²SCAN+rVV10, 6.5 in PBEsol and 7.5 in the LDA. Its own record lists a doubt.", "r²SCAN+rVV10": 42.7, "PBEsol": 42.6, "LDA": 46.6}, {"member": "Mg", "note": "As the cell repeats, its added Mg atoms form endless rows of sites under 4.7 Å apart. By formal charges, its ions' shifts give a polarisation in µC/cm² of 15.5 in r²SCAN+rVV10, 15.6 in PBEsol and 16.2 in the LDA. Its own record lists a doubt.", "r²SCAN+rVV10": 43.2, "PBEsol": 41.7, "LDA": 40.5}, {"member": "Pb", "note": "As the cell repeats, its added Pb atoms form endless rows of sites under 4.7 Å apart. By formal charges, its ions' shifts give a polarisation in µC/cm² of 39.8 in r²SCAN+rVV10, 40.6 in PBEsol and 39.3 in the LDA. Its own record lists a doubt.", "r²SCAN+rVV10": 18.8, "PBEsol": 17.8, "LDA": 18.5}, {"member": "Sr", "note": "As the cell repeats, its added Sr atoms form endless sheets of sites under 4.7 Å apart. By formal charges, its ions' shifts give a polarisation in µC/cm² of 20.1 in r²SCAN+rVV10, 22.1 in PBEsol and 18.5 in the LDA. The rutile cell is at the edge of what counts as that phase, since in r²SCAN+rVV10 and the LDA its bonds or its shape have changed by more than the search itself allowed. Its own record lists a doubt.", "r²SCAN+rVV10": 44.4, "PBEsol": 49.3, "LDA": 47.7}, {"member": "Zn", "note": "As the cell repeats, its added Zn atoms form endless rows of sites under 4.7 Å apart. By formal charges, its ions' shifts give a polarisation in µC/cm² of 19.2 in r²SCAN+rVV10, 20.2 in PBEsol and 19.6 in the LDA. Its own record lists a doubt.", "r²SCAN+rVV10": 30.8, "PBEsol": 30.2, "LDA": 32.4}], "agreement": {"margin": 0.6, "all methods": {"on_each_member's_sign": {"agree": 5, "disagree": 0}, "on_each_pair's_order": {"agree": 9, "disagree": 0, "too_close_to_tell": 1}}, "r²SCAN+rVV10 against PBEsol": {"on_each_member's_sign": {"agree": 5, "disagree": 0}, "on_each_pair's_order": {"agree": 9, "disagree": 0, "too_close_to_tell": 1}, "mean_difference": -0.34, "mean_absolute_difference_as_percent_of_the_mean_size": 4.5, "mean_absolute_difference_in_changes_between_members_as_percent_of_their_mean_size": 18.2}, "LDA against PBEsol": {"on_each_member's_sign": {"agree": 5, "disagree": 0}, "on_each_pair's_order": {"agree": 10, "disagree": 0}, "mean_difference": 0.82, "mean_absolute_difference_as_percent_of_the_mean_size": 5.3, "mean_absolute_difference_in_changes_between_members_as_percent_of_their_mean_size": 19.4}}}, {"quantity": "the permittivity between fields of ±1 MV/cm along the most polarisable axis", "methods_and_checks": ["DFT in VASP at 0 K, in small ordered cells, from structures that the learned potential PET-MAD proposed. Each functional has its own relaxations. Of the checks against measurements that bear on such cells, r²SCAN+rVV10 passed none and missed 1, as the members' records say. A doped cell is one arrangement in one shape of cell, either of which can decide the sign of a change."], "members": [{"member": "Ba", "note": "As the cell repeats, its added Ba atoms form endless sheets of sites under 4.7 Å apart. The rutile cell is at the edge of what counts as that phase, since in r²SCAN+rVV10 its bonds or its shape have changed by more than the search itself allowed. The rutile cell ends in another form in r²SCAN+rVV10 than in PBEsol, so their values are for different structures, in which some distances differ by about 0.9 Å or more, even at one volume. Its own record lists a doubt.", "PBEsol": 20.8}, {"member": "Ca", "note": "As the cell repeats, its added Ca atoms form endless sheets of sites under 4.7 Å apart. Its own record lists a doubt.", "r²SCAN+rVV10": 30.5, "PBEsol": 29.9, "LDA": 26.0}, {"member": "Mg", "note": "As the cell repeats, its added Mg atoms form endless rows of sites under 4.7 Å apart. Its own record lists a doubt.", "r²SCAN+rVV10": 25.6, "PBEsol": 26.4, "LDA": 27.2}, {"member": "Pb", "note": "As the cell repeats, its added Pb atoms form endless rows of sites under 4.7 Å apart. Its own record lists a doubt.", "r²SCAN+rVV10": 60.8, "PBEsol": 64.0, "LDA": 60.6}, {"member": "Sr", "note": "As the cell repeats, its added Sr atoms form endless sheets of sites under 4.7 Å apart. The rutile cell is at the edge of what counts as that phase, since in r²SCAN+rVV10 and the LDA its bonds or its shape have changed by more than the search itself allowed. Its own record lists a doubt.", "r²SCAN+rVV10": 24.6, "PBEsol": 23.7, "LDA": 23.1}, {"member": "Zn", "note": "As the cell repeats, its added Zn atoms form endless rows of sites under 4.7 Å apart. Its own record lists a doubt.", "r²SCAN+rVV10": 36.5, "PBEsol": 36.8, "LDA": 34.1}], "agreement": {"margin": 1.8, "all methods": {"on_each_member's_sign": {"agree": 5, "disagree": 0}, "on_each_pair's_order": {"agree": 8, "disagree": 0, "too_close_to_tell": 2}}, "r²SCAN+rVV10 against PBEsol": {"on_each_member's_sign": {"agree": 5, "disagree": 0}, "on_each_pair's_order": {"agree": 9, "disagree": 0, "too_close_to_tell": 1}, "mean_difference": -0.56, "mean_absolute_difference_as_percent_of_the_mean_size": 3.2, "mean_absolute_difference_in_changes_between_members_as_percent_of_their_mean_size": 10.5}, "LDA against PBEsol": {"on_each_member's_sign": {"agree": 5, "disagree": 0}, "on_each_pair's_order": {"agree": 9, "disagree": 0, "too_close_to_tell": 1}, "mean_difference": -1.96, "mean_absolute_difference_as_percent_of_the_mean_size": 6.3, "mean_absolute_difference_in_changes_between_members_as_percent_of_their_mean_size": 13.4}}}, {"quantity": "the gap, in eV", "methods_and_checks": ["DFT in VASP at 0 K, in small ordered cells, from structures that the learned potential PET-MAD proposed. Each functional has its own relaxations, but for the hybrids and any G₀W₀, which are on the r²SCAN+rVV10 structures. Of the checks against measurements that bear on such cells, HSE06 passed 1 and missed none, as the members' records say. A doped cell is one arrangement in one shape of cell, either of which can decide the sign of a change."], "members": [{"member": "Ba", "note": "As the cell repeats, its added Ba atoms form endless sheets of sites under 4.7 Å apart. The rutile cell is at the edge of what counts as that phase, since in r²SCAN+rVV10 its bonds or its shape have changed by more than the search itself allowed. The rutile cell ends in another form in r²SCAN+rVV10 than in PBEsol, so their values are for different structures, in which some distances differ by about 0.9 Å or more, even at one volume. Its own record lists a doubt.", "r²SCAN+rVV10": 3.43, "PBEsol": 3.13, "HSE06": 4.65, "dielectric-dependent hybrid": 4.93}, {"member": "Ca", "note": "As the cell repeats, its added Ca atoms form endless sheets of sites under 4.7 Å apart. Its own record lists a doubt.", "r²SCAN+rVV10": 2.97, "PBEsol": 2.55, "LDA": 2.54, "HSE06": 4.24, "dielectric-dependent hybrid": 4.49}, {"member": "Mg", "note": "As the cell repeats, its added Mg atoms form endless rows of sites under 4.7 Å apart. Its own record lists a doubt.", "r²SCAN+rVV10": 2.99, "PBEsol": 2.61, "LDA": 2.59, "HSE06": 4.22, "dielectric-dependent hybrid": 4.43}, {"member": "Pb", "note": "As the cell repeats, its added Pb atoms form endless rows of sites under 4.7 Å apart. Its own record lists a doubt.", "r²SCAN+rVV10": 2.41, "PBEsol": 2.06, "LDA": 1.99, "HSE06": 3.33, "dielectric-dependent hybrid": 3.22}, {"member": "Sr", "note": "As the cell repeats, its added Sr atoms form endless sheets of sites under 4.7 Å apart. The rutile cell is at the edge of what counts as that phase, since in r²SCAN+rVV10 and the LDA its bonds or its shape have changed by more than the search itself allowed. Its own record lists a doubt.", "r²SCAN+rVV10": 3.47, "PBEsol": 3.13, "LDA": 3.06, "HSE06": 4.72, "dielectric-dependent hybrid": 5.05}, {"member": "Zn", "note": "As the cell repeats, its added Zn atoms form endless rows of sites under 4.7 Å apart. Its own record lists a doubt.", "r²SCAN+rVV10": 2.89, "PBEsol": 2.52, "LDA": 2.49, "HSE06": 4.11, "dielectric-dependent hybrid": 4.1}], "agreement": {"margin": 0.02, "all methods": {"on_each_member's_sign": {"agree": 6, "disagree": 0}, "on_each_pair's_order": {"agree": 13, "disagree": 1, "too_close_to_tell": 1}}, "PBEsol against r²SCAN+rVV10": {"on_each_member's_sign": {"agree": 6, "disagree": 0}, "on_each_pair's_order": {"agree": 13, "disagree": 0, "too_close_to_tell": 2}, "mean_difference": -0.36, "mean_absolute_difference_as_percent_of_the_mean_size": 11.9, "mean_absolute_difference_in_changes_between_members_as_percent_of_their_mean_size": 10.7}, "HSE06 against r²SCAN+rVV10": {"on_each_member's_sign": {"agree": 6, "disagree": 0}, "on_each_pair's_order": {"agree": 14, "disagree": 0, "too_close_to_tell": 1}, "mean_difference": 1.18, "mean_absolute_difference_as_percent_of_the_mean_size": 39.2, "mean_absolute_difference_in_changes_between_members_as_percent_of_their_mean_size": 26.7}, "dielectric-dependent hybrid against r²SCAN+rVV10": {"on_each_member's_sign": {"agree": 6, "disagree": 0}, "on_each_pair's_order": {"agree": 14, "disagree": 0, "too_close_to_tell": 1}, "mean_difference": 1.34, "mean_absolute_difference_as_percent_of_the_mean_size": 44.4, "mean_absolute_difference_in_changes_between_members_as_percent_of_their_mean_size": 69.7}, "LDA against r²SCAN+rVV10": {"on_each_member's_sign": {"agree": 5, "disagree": 0}, "on_each_pair's_order": {"agree": 9, "disagree": 0, "too_close_to_tell": 1}, "mean_difference": -0.412, "mean_absolute_difference_as_percent_of_the_mean_size": 14.0, "mean_absolute_difference_in_changes_between_members_as_percent_of_their_mean_size": 3.6}}}]}